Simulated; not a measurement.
{"formula": "MnTi2Te4", "space_group": "C2/m", "property": "magnetic ground state among collinear orders", "method": {"name": "r²SCAN", "program": "dft", "known_error": "On metals of V to Ni other than oxides and halides in our tests, it told rightly whether a magnet has a net moment or is an antiferromagnet in 82 of 96, made strong magnets' net moments 14% too large on average, and gave moments to 13 of 22 that have no magnetic order. Its competing phases and elements may have used any of our builds. Put on one zero, their energies agreed within 0.13 meV per atom in nine of ten, but about one magnetic run in fifty ended in another state."}, "notes": ["The moments are spins alone, and a site's is that within a sphere whose radius is about 0.4 of its atom's shortest bond.", "A label such as Te1 counts that element's sites, in the structure's order.", "The values with spin–orbit coupling rest on a further run, with no atom moved and the spins started along c. All the others leave it out.", "Moments that are too large can reverse the polarisation's sign, as they do in iron.", "In our tests r²SCAN made most magnetic metals' net moments too large, a few by over half. A weak moment can be several times too large, and even a large one may not be real."], "caution": "Some of these results are doubtful; see the notes after them.", "values": {"magnetic_order": "ferrimagnetic", "kind_of_order_is_decided_in_this_method": false, "net_moment_μB_per_formula_unit": 2.94, "magnetisation_T": 0.19, "site_moments_μB": {"Mn": 4.3, "Ti": -0.73, "Te1": 0.05, "Te2": 0.06}, "spin_polarisation_at_fermi_level_percent": -55, "with_spin_orbit": {"sizes_of_spin_moments_μB": {"Mn": 4.3, "Ti": 0.74}, "net_spin_moment_μB_per_formula_unit": 2.87}, "without_it_on_the_same_k_points": {"sizes_of_spin_moments_μB": {"Mn": 4.3, "Ti": 0.73}, "net_spin_moment_μB_per_formula_unit": 2.91}, "list_of_orders": [{"order": "the ground state's order (spins opposed in all of the Mn–Ti pairs at 3.37 Å, none of the Ti–Ti pairs at 3.48 Å, none at 4.56 Å and none at 6.54 Å)", "energy_meV_per_magnetic_atom": -13.6}, {"order": "spins opposed in all of the Mn–Ti pairs at 3.37 Å, none of the Ti–Ti pairs at 3.48 Å, all at 4.56 Å and all at 6.54 Å", "energy_meV_per_magnetic_atom": -11.0}, {"order": "parallel spins (1.0 μB on Ti)", "energy_meV_per_magnetic_atom": 0}]}, "structure": {"cell": {"a": 14.772, "b": 3.931, "c": 6.934, "beta": 117.54}, "sites": [["Mn", "2a", 0, 0, 0], ["Ti", "4i", 0.2508, 0, 0.2928], ["Te", "4i", 0.1139, 0, 0.4569], ["Te", "4i", 0.3627, 0, 0.0291]], "relaxed_in": "r²SCAN", "starting_structure": "a calculated one from the Alexandria database"}, "ground_state": {"method": "r²SCAN", "program": "dft", "energy_above_hull_meV_per_atom": 0}, "notes_on_the_results": {"notes": ["By their coarse meshes of k-points, the list's energies can be several meV off.", "The polarisation is averaged over about 0.1 eV, and is negative since it favours the minority spin.", "The magnetic order is undecided, since the lowest states are too close to rank with confidence. One of them has opposed spins and no net moment, and the values are for another. Spins are opposed in all of the Mn–Ti pairs at 3.30 Å and in none of the Ti–Ti pairs at 3.49 Å.", "This is the lowest state found from 14 collinear starts. The list's distances and energies, per Mn or Ti atom, are from rougher runs with fewer k-points, on the structure relaxed from parallel spins. With the two compared states relaxed and with the full k-points, this state lies 18.7 meV per Mn or Ti atom below parallel spins. The list leaves out further states, from +9.6 up."]}}